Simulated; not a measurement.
{"formula": "ScZrAs2", "space_group": "P4/mmm", "property": "plasma frequency and Fermi velocity", "method": {"name": "r²SCAN", "program": "The DFT code and BoltzTraP2 26.3.1", "known_error": "In our tests on 28 metals, its plasma frequencies missed the measured ones by 13% in the median and were mostly too high, most of all in the magnets Fe and FeSn, at 1.7 and 2.6 times the measured."}, "notes": ["BoltzTraP2 interpolated the bands from 245 irreducible k-points. The sums over the Fermi surface are at 300 K, without spin–orbit coupling. The plasma frequency is Drude's, unscreened. All electrons are taken to have one mean free path λ, which isn't calculated. Correlations that make electrons heavier are left out."], "structure": {"cell": {"a": 3.864, "c": 5.45}, "sites": [["Sc", "1a", 0, 0, 0], ["Zr", "1d", 0.5, 0.5, 0.5], ["As", "1b", 0, 0, 0.5], ["As", "1c", 0.5, 0.5, 0]], "relaxed_in": "r²SCAN", "starting_structure": "a calculated one from the Alexandria database"}, "values": {"plasma_frequency_eV": 4.89, "rms_fermi_velocity_1e5_m_per_s": 7.17, "resistivity_times_mean_free_path_1e-16_ohm_m2": 15.1, "lowest_plasma_frequency_eV": 4.76, "highest_plasma_frequency_eV": 5.14, "resistivity_times_mean_free_path_along_best_axis_1e-16_ohm_m2": 13.8, "resistivity_times_mean_free_path_along_worst_axis_1e-16_ohm_m2": 15.9}, "ground_state": {"method": "r²SCAN", "program": "dft", "energy_above_hull_meV_per_atom": 16, "magnetic_order": "none"}, "notes_on_the_results": {"notes": ["The plasma frequency is 4.76 eV in the ab plane and 5.14 along c, with a root mean square of 4.89. On their own k-mesh, these sums have 0.36 states per eV and atom at the Fermi level.", "The resistivity times λ is 15.9 × 10⁻¹⁶ Ω m² in the ab plane and 13.8 along c, with a harmonic mean of 15.1."]}, "run_times": {"this_property": ["r²SCAN single point with band energies, 3 runs (4 atoms, 490 k-points): from 10 s (bands at 100 k-points) to 14 s (bands at 320 k-points) on 4 vCPUs (Intel Xeon), summing to 36 s.", "BoltzTraP2, band interpolation and Boltzmann transport, 2 runs (4 atoms, 8 bands): 7 s (245 irreducible k-points) and 10 s (100 irreducible k-points) on 4 vCPUs (AMD EPYC).", "Together these used 3.5 vCPU-minutes."]}}